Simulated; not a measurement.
{"formula": "Pa2H5", "space_group": "Ibam", "property": "Bader charges", "method": {"name": "r²SCAN, with Bader's analysis of the density", "program": "our DFT code", "known_error": "In our tests on over 100 crystals, our DFT code's and VASP's mean charges of an element differed by 0.01 e in the median, and by about 0.3 e at most, in perchlorates, where our DFT code's match a calculation with all the electrons."}, "notes": ["A Bader charge is not an oxidation state: in a salt it's usually smaller, and in an alloy it also counts how the atoms share the space.", "Our own script averages the atoms' charges, and gives any maximum of the density on a bond between two like atoms of a non-metal or metalloid to those atoms.", "Electrons between the atoms, as in an electride, count as an atom's unless the density has a maximum there.", "The values leave out spin–orbit coupling.", "The remaining notes are on the crystal's structure and ground state.", "Few compounds of Pa have been made, so a missing competing phase is likelier than usual.", "DFT can miss strong correlation in the 5f bands of protactinium, so the real states at the Fermi level may be quite different."], "caution": "The crystal's structure or ground state is in some doubt; see the notes after the results.", "values": {"mean_charges_e": {"Pa": 1.64, "H": -0.66}, "mean_basin_volumes_Å3": {"Pa": 20.1, "H": 5.8}}, "structure": {"cell": {"a": 5.724, "b": 11.429, "c": 4.215}, "sites": [["Pa", "8j", 0.2467, 0.3756, 0], ["H", "4a", 0, 0, 0.25], ["H", "8g", 0, 0.2488, 0.25], ["H", "8j", 0.1363, 0.5685, 0]], "relaxed_in": "r²SCAN", "starting_structure": "a calculated one from the Alexandria database"}, "ground_state": {"method": "r²SCAN", "program": "our DFT code", "energy_above_hull_meV_per_atom": 26, "magnetic_order": "none"}, "notes_on_the_results": {"notes": ["The remaining notes are on the crystal's structure and ground state.", "Learned potentials relaxed some other structures of this formula and put them higher, and DFT didn't calculate them, so one may still be lower."]}, "run_times": {"this_property": ["Our DFT code, r²SCAN single point with Bader charges (14 atoms, 648 k-points): 6 s on 16 vCPUs (AMD EPYC)."]}}